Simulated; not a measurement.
{"formula": "Na2AcPuSe4", "space_group": "P2/m", "property": "refractive index and optical absorption", "method": {"name": "r²SCAN+rVV10 by independent particles, moved to HSE06's gap, without excitons, local fields, phonons or spin–orbit coupling", "program": "dft", "known_error": "We have no test on magnets, and in our tests on 54 other crystals with direct gaps over 1.2 eV, it missed the refractive index measured below the gap by 3% on average."}, "notes": ["Spin–orbit coupling, which is left out, splits a partly filled f shell, and may change the gap and this spectrum markedly.", "The onsets share the error of HSE06's gap. We have no test on such magnets, and in our tests on four magnetic dioxides of actinides HSE06 missed the measured gap by 0.3 eV on average.", "Coordinates of k are in the reciprocal axes of the conventional cell.", "The remaining notes are on the crystal's structure and ground state.", "A partly filled 5f shell has several states in r²SCAN, and a calculation can end in one that is up to 0.1 eV per atom above the lowest, with another gap and another ranking of the magnetic orders.", "r²SCAN puts the filled 5f levels of plutonium too high and the empty ones too low, so the real gap may be much wider than r²SCAN's.", "r²SCAN+rVV10 can choose the wrong magnetic order, or give one to a crystal that really has none."], "caution": "Some of these results are doubtful; see the notes after them.", "values": {"refractive_index_at_long_wavelengths": 2.27, "electronic_permittivity": 5.14, "refractive_index_at_589_nm": 2.41, "refractive_index_at_589_nm_by_polarisation": {"nearly perpendicular to the bc plane": 2.25, "at 4° from c": 2.45, "along b": 2.52}, "birefringence_at_long_wavelengths": 0.172, "birefringence_at_589_nm": 0.272, "abbe_number": null, "onset_of_direct_absorption_at_1_per_μm_eV": 2.47, "onset_above_band_gap_eV": 0.3, "onset_of_direct_absorption_at_10_per_μm_eV": 2.63, "direct_absorption_at_589_nm_per_μm": 0, "efficiency_of_an_ideal_solar_cell_0.5_μm_thick_by_direct_absorption_percent": 12.0}, "structure": {"cell": {"a": 7.297, "b": 4.355, "c": 7.572, "beta": 110.19}, "sites": [["Na", "1a", 0, 0, 0], ["Na", "1f", 0, 0.5, 0.5], ["Ac", "1e", 0.5, 0.5, 0], ["Pu", "1g", 0.5, 0, 0.5], ["Se", "2m", 0.2533, 0, 0.739], ["Se", "2n", 0.2616, 0.5, 0.2661]], "relaxed_in": "r²SCAN+rVV10", "starting_structure": "a calculated one from the Alexandria database"}, "ground_state": {"method": "r²SCAN+rVV10", "program": "dft", "energy_above_hull_meV_per_atom": 11, "magnetic_order": "ferromagnetic", "kind_of_order_is_decided_in_this_method": false}, "notes_on_the_results": {"notes": ["Every transition is moved up by 1.37 eV, which makes the least direct gap 2.25 eV, as in HSE06. The band gap in HSE06 is 2.17 eV, and without phonons nothing is absorbed between the two.", "The transition across r²SCAN+rVV10's least direct gap, at a point near k = (0, 0.5, 0.27), is forbidden or nearly so: its Kane energy 2|p|²/m is under 0.01 eV. No transition at that point up to 3.0 eV higher has a mean Kane energy of 1 eV.", "Some polarisation reaches 1 per μm at 2.33 eV, and each has done so by 2.67 eV. But they don't all reach it at once until 2.91 eV.", "Up to 9 eV, the mean ε₂, smoothed by 0.1 eV, has peaks of 1.1 at 2.7 eV and 8.2 at 7.9 eV.", "The mean index rises by 0.2569 from 656 to 486 nm, for an Abbe number of 5.5, which doesn't count, since the crystal absorbs at or near those wavelengths.", "Sunlight (AM1.5G) offers 11.1 mA/cm² above the band gap of 2.17 eV, of which a film 500 nm thick on a mirror, with no reflection at its front, absorbs 7.0 by direct transitions. With only the radiative loss of a perfect absorber with that gap, a film's efficiency would be 12.0%. That is as uncertain as the absorption near the edge.", "The shift exceeds the gap that it corrects, so the strength of the absorption near the edge is uncertain. Where that absorption is strong, the index is uncertain too, even at long wavelengths. In a magnet one shift for all transitions is crude, and those within an ion's own shell, which colour many such crystals, are missing. With Pu, spin–orbit coupling could lower the edge by anything from almost nothing to about 1.2 eV, and no value from this spectrum is corrected for that. If p, d or f levels of Pu form a band edge, spin–orbit coupling mixes them, which can brighten a weak or forbidden transition, though not one that parity forbids, and can shrink the spread between polarisations. r²SCAN+rVV10 misplaces the f levels of Pu, so the transitions from or to them are unreliable.", "The remaining notes are on the crystal's structure and ground state.", "The ground state's moments on plutonium are the spins alone, without the orbital moments that spin–orbit coupling brings. The real moments on plutonium, and their order, may be quite different, or they may vanish.", "The magnetic order is undecided, since the lowest states are too close to rank with confidence.", "The gap depends on the order: in r²SCAN+rVV10 and on the same k-points, another state, with opposed spins and no net moment, has a gap that is 0.13 eV wider."]}, "run_times": {"this_property": ["HSE06 single point with band energies, 2 runs (8 atoms, 45 k-points, bands at 9 k-points, spin-polarised): 6.3 to 7.5 min each on 32 vCPUs (Intel Xeon).", "PBEsol+U single point, 2 runs (8 atoms, 12 k-points, spin-polarised): 21 to 34 s each on 4 vCPUs (Intel Xeon).", "PBEsol+U search for the lowest filling of the orbitals (8 atoms, 12 k-points, spin-polarised, light settings): 82 s on 4 vCPUs (Intel Xeon).", "r²SCAN+rVV10 single point with independent-particle optics, 2 runs (8 atoms, 168 k-points, spin-polarised): 86 s (1 k-point for the optics, 37 empty bands) and 10 min (65 empty bands, k·p interpolation between the k-points) on 16 vCPUs (Intel Xeon).", "Together these used 11 vCPU-hours."]}}